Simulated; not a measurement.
{"formula": "ScIrCl6", "space_group": "C2", "property": "Mössbauer parameters", "of": {"nucleus": "193Ir"}, "method": {"name": "r²SCAN+rVV10", "program": "dft", "known_error": "These runs use's own PAW data, which differ from the ground state's."}, "notes": ["Spin–orbit coupling is left out, which can move the gradients at and beside Ir. In our tests it moved some heavy elements' by next to nothing, and Bi's in Bi₂Se₃ by over half.", "The remaining notes are on the crystal's structure and ground state.", "In our tests on compounds of Rh, Ir, Pd, Pt or Au with oxygen or a halogen, the gap in r²SCAN+rVV10 was typically 30 to 50% narrower than HSE06's, which may itself be too wide.", "With spin–orbit coupling a gap in r²SCAN+rVV10 is usually too narrow, so it needn't be nearer the real one than the gap without."], "structure": {"cell": {"a": 6.063, "b": 10.476, "c": 6.187, "beta": 108.59}, "sites": [["Sc", "2a", 0, 0, 0], ["Ir", "2a", 0, 0.3328, 0], ["Cl", "4c", 0.2311, 0.1746, 0.2396], ["Cl", "4c", 0.2387, 0.3346, 0.7642], ["Cl", "4c", 0.237, 0.4896, 0.2375]], "relaxed_in": "r²SCAN+rVV10", "starting_structure": "a calculated one from the Open Quantum Materials Database"}, "values": {"sites": {"Ir": {"isomer_shift_mm_per_s": -2.0, "quadrupole_splitting_mm_per_s": -0.23, "Vzz_1e21_V_per_m2": -1.44, "asymmetry": 0.44, "Vzz_axis": "at 31° to its shortest bond (to Cl)"}}}, "ground_state": {"method": "r²SCAN+rVV10", "program": "dft", "energy_above_hull_meV_per_atom": 18, "magnetic_order": "none"}, "notes_on_the_results": {"notes": ["The parameters are for atoms at rest. Velocities are for the γ ray of 73 keV. The splitting has the sign of eQVzz, for the ground level's tabulated quadrupole moment Q of +751 mb (Stone, IAEA, INDC(NDS)-0833, 2021).", "By Löwdin's projections in the DFT code, Ir's d orbitals hold 7.66 electrons, and dxy + dx²−y² − (dxz + dyz)/2 − dz² is +0.02, with z along the axis of Vzz. These counts move charge from anions to cations, so they compare only between sites with like neighbours, and to about 0.03 electron. A positive imbalance makes Vzz more positive, but uneven p orbitals, which aren't counted, often outweigh it.", "The isomer shift is against Ir metal, from the density at the nucleus by a straight line that is fitted to the measured shifts of 7 sites. So few sites make the known error itself unsure, and five of them are complex ions, which we calculated in salts of our own choice."]}, "run_times": {"this_property": ["r²SCAN+rVV10 single point with electric field gradients (8 atoms, 6×6×6 k-mesh): 25 s on 4 vCPUs (Intel Xeon).", "r²SCAN+rVV10 single point (8 atoms, 6×6×6 k-mesh): 53 s on 4 vCPUs (Intel Xeon).", "Together these used 5.2 vCPU-minutes."]}}